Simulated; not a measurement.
{"formula": "BaCu2P4", "space_group": "Fddd", "property": "pair of antisites", "of": {"defect": "Ba and Cu on each other's sites", "charge": 0}, "method": {"name": "r²SCAN supercell, relaxed in a fixed cell", "program": "dft", "known_error": "It wasn't checked against measurement; in our tests larger cells changed it by up to 0.52 eV, and may change it by more where the two atoms aren't neighbours or leave their sites."}, "notes": ["Two nearby atoms of unlike elements, from among Ba and Cu, were exchanged in a supercell of 56 atoms that repeats every 10.2 Å, and all atoms were relaxed in the fixed cell."], "values": {"energy_to_exchange_two_nearby_atoms_eV": 4.29}, "structure": {"origin_choice": 2, "cell": {"a": 5.436, "b": 10.204, "c": 18.948}, "sites": [["Ba", "8a", 0.125, 0.125, 0.125], ["Cu", "16g", 0.125, 0.125, 0.5033], ["P", "32h", 0.0578, 0.3154, 0.5707]], "relaxed_in": "r²SCAN", "starting_structure": "a calculated one from the Materials Project"}, "ground_state": {"method": "r²SCAN", "program": "dft", "energy_above_hull_meV_per_atom": 0, "magnetic_order": "none"}, "notes_on_the_results": {"notes": ["The cheapest pair that stays exchanged is Ba–Cu (5.60 Å), whose exchange takes 4.29 eV.", "The mean distance to the atoms that were nearest to each site goes from 3.38 to 3.25 Å with Cu on Ba's site (4 Cu and 8 P, which end at 2.23 to 4.31 Å) and from 2.33 to 3.12 Å with Ba on Cu's site (4 P, which end at 3.02 to 3.23 Å). Those atoms are each site's nearest before the swap, and needn't be so afterwards. The distances that shorten by 0.4 Å or more, to under 3.6 Å, are 1 Ba–Cu from 3.57 to 3.14 Å, 2 Cu–P from 3.34 to 2.25 Å, 2 Ba–P from 3.88 to 3.21 Å, 1 Cu–P from 3.22 to 2.38 Å, 1 Ba–Cu from 4.61 to 3.57 Å, 1 Ba–P from 3.89 to 3.39 Å and 11 more, which may include new bonds. In all, 1 Cu, 1 Ba and 2 P move by 0.9 to 1.4 Å.", "A learned potential (PET-OMat) gave DFT its first guesses. It also pushed the atoms around this pair to look for other minima, and the lowest that it reached in that way led DFT to the form that counts. Also relaxed: Ba–Cu (5.60 Å) from its first guess, 0.21 eV higher; Ba–Cu (5.39 Å), 0.35 eV higher. That comparison is only on the relaxation's coarser k-points. Ba–Cu (3.57 Å) and Ba–Cu (3.78 Å) don't count, since on relaxing one of the two atoms goes back to its own site. But the exchange of Ba–Cu (3.57 Å) then leaves another defect, with an atom of Cu 2.3 Å from the nearest Cu site. That takes only about 1.5 eV, on the relaxation's k-points and with no further check, so the crystal may disorder more easily than its swap suggests."]}, "run_times": {"this_property": ["The learned potential PET-OMat, relaxations of a supercell with an antisite pair, 2 runs (56 atoms, 2 defect positions): 33 to 58 s each on 16 vCPUs (AMD EPYC).", "r²SCAN relaxation in a fixed cell, 6 runs (56 atoms, 3×3×3 k-mesh): from 63 s (5 steps) to 5.0 min (28 steps) on 16 vCPUs (AMD EPYC), summing to 14 min.", "r²SCAN single point, 12 runs: from 50 s (14 atoms, 576 k-points) to 4.2 min (56 atoms, 144 k-points) on 16 vCPUs (AMD EPYC), summing to 20 min.", "r²SCAN single point (14 atoms, 108 k-points): 12 s on 4 vCPUs (AMD EPYC).", "Together these used 9.6 vCPU-hours.", "Its runs, timed or not, include those on the perfect crystal."]}}